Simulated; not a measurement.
{"formula": "RhCu2Au", "space_group": "P4/mmm", "property": "Bader charges", "method": {"name": "r²SCAN, with Bader's analysis of the density", "program": "our DFT code", "known_error": "In our tests on over 100 crystals, our DFT code's and VASP's mean charges of an element differed by 0.01 e in the median, and by about 0.3 e at most, in perchlorates, where our DFT code's match a calculation with all the electrons."}, "notes": ["A Bader charge is not an oxidation state: in a salt it's usually smaller, and in an alloy it also counts how the atoms share the space.", "Our own script averages the atoms' charges, and gives any maximum of the density on a bond between two like atoms of a non-metal or metalloid to those atoms.", "Electrons between the atoms, as in an electride, count as an atom's unless the density has a maximum there.", "The values leave out spin–orbit coupling.", "The remaining notes are on the crystal's structure and ground state.", "The magnetic orders were compared without spin–orbit coupling, which is strong on Rh, and can change which is lowest."], "caution": "The crystal's structure or ground state is in some doubt; see the notes after the results.", "structure": {"cell": {"a": 3.036, "c": 5.89}, "sites": [["Rh", "1a", 0, 0, 0], ["Cu", "2h", 0.5, 0.5, 0.2356], ["Au", "1b", 0, 0, 0.5]], "relaxed_in": "r²SCAN", "starting_structure": "a calculated one from the Alexandria database"}, "values": {"mean_charges_e": {"Rh": -0.22, "Cu": 0.29, "Au": -0.35}, "mean_basin_volumes_Å3": {"Rh": 15.4, "Cu": 10.6, "Au": 17.7}}, "ground_state": {"method": "r²SCAN", "program": "our DFT code", "energy_above_hull_meV_per_atom": 70, "magnetic_order": "antiferromagnetic", "kind_of_order_is_decided_in_this_method": false}, "notes_on_the_results": {"notes": ["The remaining notes are on the crystal's structure and ground state.", "The magnetic order is undecided, since the lowest states are too close to rank with confidence. DFT often gives a metal weak moments that the real one lacks, so this one's may not be real."]}, "run_times": {"this_property": ["Our DFT code, r²SCAN single point with Bader charges (8 atoms, 1,936 k-points, spin-polarised): 17 s on 16 vCPUs (AMD EPYC)."]}}